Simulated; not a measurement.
{"material": "amorphous SiO₂/largely crystalline HfO₂ with an oxide layer of 75% Nb and 25% Mo", "family": "dipole layers between amorphous silica and largely crystalline hafnia", "design": {"dopant": "Mo", "codopant": "Nb", "share": 75}, "added_cations_1e14_per_cm2": {"Mo": 1.81, "Nb": 5.44}, "method": "Learned potentials made this structure. NEP89 quenched the two films, and PET-MAD relaxed them, and then, with every mass set to 25 u, melted the middle of the stack at 5000 K, held it at 3200 K for 4.5 ps, cooled it to 1400 K in 9 ps and then to 100 K, and relaxed it. r²SCAN at 500 eV (PAW, Γ point, dipole correction) then relaxed it for up to 12 steps, towards 0.12 eV/Å. Atoms tagged 0 stayed where the potentials put them, and those tagged 2 moved as one body. The undoped stacks' and crystalline oxides' values were calculated beforehand in the DFT code, with the same PAW files. A threshold shift is the vacuum step of a blank, which is the same stack with a layer of HfO₂, less this stack's.", "check_against_measurements": "This method missed its check: for six elements, differences between mean shifts were 0.32 V off, where 0.25 was allowed and predicting no change gives 0.44. That supports a large change's direction, and not its size. The other quantities are unchecked. No measured shift was compared for Mo. No measured shift was compared for Nb.", "limits": "There is no silicon channel, gate metal or fixed charge, and the layer was put at the interface by hand. The potentials have no explicit long-range electrostatics. PET-MAD's energies favour large dipoles more than r²SCAN's do, so it probably exaggerates differences between layers. The slab's free faces can set its gap. The melt's height is fixed by an assumed volume for each oxide, which the added thickness mostly repeats.", "note": "This is one small glass. Its step scatters from glass to glass by 0.6 to 1.2 V, depending on the layer, so only the mean of many is a prediction. A state's shares are as the DFT code divides it among the atoms, and another division would give other shares.", "zero_of_the_shifts": "The blank only adds HfO₂ to HfO₂, which should shift nothing, yet its vacuum step lies 0.26 ± 0.05 V from that of the stack with no layer, for an unknown cause. So the zero of these shifts is unsure by about that much, and those from the blank were mostly more negative than the measured ones. This layer's mean shift is negative from the blank and positive from the stack with no layer, so the calculation doesn't show which way it moves a threshold.", "threshold_shift_of_all_cells_V": {"mean": -0.178, "standard_error": 0.065, "cells": 124, "mean_from_the_stack_with_no_layer": 0.084}, "r2SCAN": {"vacuum_step_hafnia_less_silica_eV": -1.972, "slab_gap_eV": 3.101, "highest_filled_state_shares": {"Si": 0.0, "O": 0.94, "Hf": 0.05, "Nb": 0.0, "Mo": 0.0}, "lowest_empty_state_shares": {"Si": 0.0, "O": 0.37, "Hf": 0.05, "Nb": 0.22, "Mo": 0.36}, "threshold_shift_V": 0.811, "largest_force_left_eV_per_angstrom": 0.08, "dopants": {"Mo": {"effective_coordination_number": 3.72, "oxygen_bond_angstrom": 1.76, "share_of_its_oxygens_on_Si": 0.12, "share_of_its_oxygens_on_Hf": 0.38}, "Nb": {"effective_coordination_number": 4.79, "oxygen_bond_angstrom": 1.925, "share_of_its_oxygens_on_Si": 0.1, "share_of_its_oxygens_on_Hf": 0.86}}, "Si_O_Si_bridges": 44, "oxygens_on_one_Si": 8, "O_O_bonds": 0}, "structure_from_the_learned_potentials": {"cell_angstrom": [10.5, 10.5, 31.0], "elements": "Si Si O O Si O Si O Si Si O O O O O O Si O O Si O O Si O O O O O Si O O O O Si O O Si Si O O Si O Si Si O O Si Si O O O O O O Si O O O O O O O Si O O Si O Si Si O O Si O O O O O O Hf O Hf O O O Hf O O O O O O O Hf O O Hf O O O Hf O Hf Hf Hf Hf O Hf O Hf Hf O Hf O O O O O Hf O O Hf Hf O O Hf Hf O O O O O O O O O Hf Hf O O O Hf O Hf Hf O O Nb O Mo Nb O O O O O O O O O O Nb Nb O O O Nb Mo O O O Nb O O", "tags": "01010000111000011101111001001111111001100001110001010110001110011110111022211112211121111122122211112122122121122121211221212111121112221121111211111111111111111111111111111", "positions_angstrom": [[4.026, 0.804, 6.444], [9.549, 3.048, 10.611], [7.85, 9.579, 5.598], [8.175, 6.252, 10.174], [6.425, 9.243, 6.356], [7.815, 1.216, 8.812], [9.622, 6.257, 6.273], [5.628, 2.714, 9.091], [6.841, 9.508, 13.837], [2.447, 2.831, 10.856], [2.914, 6.505, 11.706], [0.784, 2.546, 5.753], [5.471, 4.987, 5.804], [0.204, 5.222, 5.573], [9.85, 6.064, 7.892], [5.869, 7.561, 10.165], [6.894, 2.081, 9.853], [1.657, 10.192, 9.985], [6.724, 6.075, 7.865], [6.687, 6.313, 9.496], [10.14, 4.282, 9.77], [3.882, 3.553, 10.675], [8.545, 3.741, 13.236], [9.876, 7.841, 5.926], [8.093, 5.905, 5.764], [5.903, 0.343, 13.655], [2.8, 4.302, 5.692], [1.184, 4.244, 7.766], [8.997, 6.312, 11.608], [6.301, 1.376, 11.208], [1.547, 6.122, 9.581], [2.308, 2.121, 9.382], [4.646, 5.174, 15.863], [4.747, 4.002, 9.391], [5.699, 5.129, 10.024], [3.598, 0.368, 7.978], [8.024, 10.09, 8.722], [1.609, 5.756, 11.192], [8.294, 5.236, 12.587], [4.524, 2.376, 6.288], [1.084, 0.961, 6.056], [5.212, 10.276, 5.972], [9.383, 9.387, 6.168], [8.92, 9.37, 11.723], [10.255, 1.625, 10.242], [1.891, 1.576, 11.804], [1.238, 4.073, 6.154], [2.177, 0.593, 8.766], [4.113, 4.438, 7.945], [4.568, 2.306, 13.151], [6.049, 7.687, 5.957], [6.104, 8.121, 13.333], [2.629, 0.649, 5.576], [8.315, 9.557, 10.219], [3.758, 1.786, 14.455], [6.734, 9.429, 7.958], [9.28, 9.691, 7.773], [1.032, 0.646, 7.644], [7.964, 3.191, 10.3], [1.629, 4.122, 11.384], [1.332, 8.606, 13.696], [10.432, 10.447, 5.475], [4.257, 4.004, 6.388], [7.182, 2.817, 13.246], [0.119, 6.164, 11.694], [0.779, 0.615, 11.038], [10.389, 10.059, 11.845], [0.467, 5.274, 8.786], [6.07, 1.725, 12.79], [8.841, 7.823, 12.124], [10.387, 0.082, 15.13], [6.55, 6.152, 6.271], [5.405, 9.909, 24.713], [7.87, 8.49, 23.371], [2.855, 10.032, 24.826], [6.531, 10.222, 18.072], [0.381, 2.265, 16.667], [0.929, 8.242, 19.125], [4.88, 6.125, 17.654], [10.378, 10.06, 24.869], [9.706, 1.486, 24.516], [8.73, 7.066, 16.758], [0.032, 8.352, 22.744], [9.768, 1.122, 18.786], [9.473, 4.823, 24.384], [1.329, 3.195, 21.103], [8.04, 10.043, 12.874], [9.165, 6.436, 20.758], [3.078, 0.301, 14.433], [0.138, 4.852, 22.745], [2.966, 6.69, 24.754], [7.894, 4.638, 23.2], [10.022, 8.214, 20.625], [0.47, 3.149, 24.663], [8.339, 6.515, 24.844], [6.626, 10.094, 23.143], [9.324, 3.176, 20.307], [1.34, 10.102, 17.425], [5.341, 5.009, 22.797], [5.394, 8.534, 20.475], [5.434, 1.434, 22.908], [5.388, 4.955, 20.768], [4.109, 8.372, 24.265], [1.799, 3.145, 23.137], [10.331, 4.855, 20.702], [2.622, 8.399, 22.85], [1.511, 10.096, 23.22], [7.281, 5.498, 15.102], [4.161, 1.186, 24.517], [2.762, 3.335, 19.522], [0.116, 1.38, 22.768], [9.532, 8.165, 24.421], [0.279, 6.575, 24.725], [4.238, 10.459, 20.384], [2.7, 4.937, 22.91], [7.242, 1.517, 19.773], [5.687, 1.876, 25.525], [5.416, 1.594, 20.786], [5.787, 7.379, 16.309], [8.557, 3.095, 25.225], [6.835, 6.464, 23.327], [7.35, 8.391, 17.134], [7.945, 1.005, 23.796], [0.629, 5.143, 16.054], [4.229, 5.073, 24.419], [0.19, 1.444, 20.581], [6.207, 4.849, 18.736], [1.228, 6.643, 21.114], [4.645, 2.202, 18.872], [3.386, 3.15, 24.588], [1.899, 1.488, 19.352], [3.776, 5.388, 19.567], [5.244, 5.729, 12.927], [5.458, 6.902, 24.701], [2.639, 1.281, 22.996], [1.593, 6.6, 23.156], [9.05, 5.221, 16.167], [8.373, 8.553, 19.311], [5.918, 4.428, 25.205], [6.274, 6.746, 21.258], [4.769, 7.299, 11.805], [1.24, 4.965, 19.184], [2.531, 9.976, 19.32], [6.747, 2.943, 24.286], [9.641, 3.085, 12.224], [6.942, 2.433, 17.478], [1.584, 3.581, 16.135], [1.361, 10.154, 21.072], [10.437, 0.405, 16.768], [2.156, 6.742, 19.234], [3.778, 7.706, 14.537], [6.633, 10.09, 21.087], [3.399, 8.099, 19.992], [2.8, 3.621, 17.484], [2.553, 2.878, 14.677], [2.969, 6.838, 17.588], [9.344, 10.264, 20.862], [3.872, 10.393, 17.747], [9.212, 3.831, 14.687], [5.818, 7.657, 18.712], [8.262, 10.477, 19.232], [7.551, 3.397, 18.902], [4.727, 1.761, 15.785], [7.243, 9.346, 15.374], [8.855, 4.381, 17.959], [5.66, 6.2, 14.678], [2.949, 9.045, 13.766], [5.204, 8.575, 22.585], [4.072, 3.191, 21.07], [8.915, 9.974, 17.308], [5.236, 1.078, 17.461], [6.638, 3.461, 20.803], [3.695, 9.056, 12.131]]}, "structure_after_r2SCAN": {"cell_angstrom": [10.5, 10.5, 31.0], "elements": "Si Si O O Si O Si O Si Si O O O O O O Si O O Si O O Si O O O O O Si O O O O Si O O Si Si O O Si O Si Si O O Si Si O O O O O O Si O O O O O O O Si O O Si O Si Si O O Si O O O O O O Hf O Hf O O O Hf O O O O O O O Hf O O Hf O O O Hf O Hf Hf Hf Hf O Hf O Hf Hf O Hf O O O O O Hf O O Hf Hf O O Hf Hf O O O O O O O O O Hf Hf O O O Hf O Hf Hf O O Nb O Mo Nb O O O O O O O O O O Nb Nb O O O Nb Mo O O O Nb O O", "tags": "01010000111000011101111001001111111001100001110001010110001110011110111022211112211121111122122211112122122121122121211221212111121112221121111211111111111111111111111111111", "positions_angstrom": [[4.026, 0.804, 6.444], [9.534, 3.125, 10.683], [7.85, 9.579, 5.598], [8.152, 6.384, 10.156], [6.425, 9.243, 6.356], [7.815, 1.216, 8.812], [9.622, 6.257, 6.273], [5.628, 2.714, 9.091], [6.84, 9.779, 13.827], [2.434, 2.882, 10.837], [2.848, 6.648, 11.701], [0.784, 2.546, 5.753], [5.471, 4.987, 5.804], [0.204, 5.222, 5.573], [9.85, 6.064, 7.892], [5.779, 7.566, 10.174], [6.907, 2.11, 9.851], [1.64, 10.227, 10.005], [6.724, 6.075, 7.865], [6.655, 6.346, 9.493], [10.144, 4.319, 9.801], [3.866, 3.594, 10.644], [8.494, 3.942, 13.277], [9.876, 7.841, 5.926], [8.093, 5.905, 5.764], [5.872, 0.585, 13.697], [2.8, 4.302, 5.692], [1.184, 4.244, 7.766], [8.957, 6.432, 11.592], [6.287, 1.489, 11.24], [1.538, 6.147, 9.574], [2.28, 2.133, 9.384], [4.592, 5.761, 16.047], [4.765, 4.016, 9.378], [5.741, 5.114, 10.024], [3.598, 0.368, 7.978], [8.024, 10.09, 8.722], [1.576, 5.826, 11.187], [8.201, 5.378, 12.548], [4.524, 2.376, 6.288], [1.084, 0.961, 6.056], [5.212, 10.276, 5.972], [9.383, 9.387, 6.168], [8.912, 9.454, 11.722], [10.229, 1.695, 10.338], [1.9, 1.634, 11.816], [1.238, 4.073, 6.154], [2.177, 0.593, 8.766], [4.113, 4.438, 7.945], [4.55, 2.571, 13.115], [6.049, 7.687, 5.957], [6.052, 8.403, 13.38], [2.629, 0.649, 5.576], [8.317, 9.564, 10.214], [3.711, 2.217, 14.45], [6.734, 9.429, 7.958], [9.28, 9.691, 7.773], [1.032, 0.646, 7.644], [7.967, 3.223, 10.304], [1.647, 4.192, 11.403], [1.354, 8.989, 13.839], [10.432, 10.447, 5.475], [4.257, 4.004, 6.388], [7.158, 2.988, 13.288], [0.078, 6.229, 11.684], [0.781, 0.669, 11.058], [10.393, 10.103, 11.858], [0.467, 5.274, 8.786], [6.037, 1.934, 12.791], [8.822, 7.923, 12.18], [10.451, 0.632, 15.116], [6.55, 6.152, 6.271], [5.201, 10.686, 24.766], [7.667, 9.266, 23.423], [2.651, 10.809, 24.879], [6.468, 10.933, 17.955], [0.291, 2.899, 16.624], [0.782, 8.966, 19.146], [4.781, 6.868, 17.733], [10.174, 10.837, 24.922], [9.503, 2.263, 24.569], [8.698, 7.568, 16.848], [-0.173, 9.105, 22.797], [9.613, 1.892, 18.778], [9.27, 5.6, 24.436], [1.159, 3.972, 21.149], [7.999, 10.222, 12.785], [9.034, 7.218, 20.779], [3.06, 0.723, 14.489], [-0.067, 5.633, 22.792], [2.762, 7.467, 24.807], [7.691, 5.415, 23.252], [9.907, 8.994, 20.663], [0.266, 3.926, 24.716], [8.136, 7.292, 24.897], [6.422, 10.871, 23.196], [9.168, 3.934, 20.361], [1.257, 10.818, 17.5], [5.149, 5.764, 22.853], [5.225, 9.278, 20.54], [5.23, 2.21, 22.96], [5.242, 5.67, 20.826], [3.906, 9.149, 24.317], [1.596, 3.922, 23.19], [10.188, 5.628, 20.738], [2.418, 9.176, 22.903], [1.307, 10.872, 23.273], [7.256, 6.041, 15.095], [3.958, 1.963, 24.57], [2.618, 4.068, 19.552], [-0.092, 2.156, 22.815], [9.328, 8.942, 24.474], [0.076, 7.352, 24.778], [4.06, 11.211, 20.472], [2.496, 5.714, 22.962], [7.055, 2.224, 19.741], [5.483, 2.653, 25.578], [5.259, 2.342, 20.819], [5.824, 7.926, 16.379], [8.353, 3.872, 25.278], [6.632, 7.241, 23.379], [7.372, 8.955, 17.165], [7.741, 1.782, 23.848], [0.57, 5.703, 15.891], [4.025, 5.85, 24.471], [0.001, 2.22, 20.606], [6.124, 5.625, 18.832], [1.079, 7.402, 21.155], [4.492, 2.942, 18.927], [3.182, 3.927, 24.64], [1.732, 2.228, 19.439], [3.644, 6.115, 19.606], [5.108, 6.058, 13.074], [5.254, 7.679, 24.753], [2.436, 2.058, 23.048], [1.389, 7.376, 23.208], [8.999, 5.744, 16.125], [8.285, 9.31, 19.291], [5.714, 5.205, 25.258], [6.094, 7.491, 21.32], [4.659, 7.509, 11.811], [1.105, 5.716, 19.213], [2.386, 10.721, 19.395], [6.543, 3.72, 24.338], [9.608, 3.249, 12.3], [6.755, 3.211, 17.498], [1.537, 4.158, 16.045], [1.155, 10.873, 21.124], [10.377, 1.051, 16.729], [2.017, 7.479, 19.252], [3.779, 8.182, 14.734], [6.454, 10.845, 21.145], [3.247, 8.842, 20.045], [2.62, 4.262, 17.492], [2.532, 3.34, 14.645], [2.862, 7.601, 17.635], [9.168, 11.042, 20.855], [3.776, 11.129, 17.868], [9.072, 4.185, 14.753], [5.69, 8.431, 18.78], [8.139, 11.224, 19.176], [7.41, 4.126, 18.93], [4.682, 2.304, 15.772], [7.379, 9.693, 15.324], [8.77, 4.973, 17.945], [5.597, 6.69, 14.756], [2.963, 9.45, 13.85], [5.012, 9.334, 22.648], [3.912, 3.943, 21.118], [8.843, 10.671, 17.271], [5.142, 1.785, 17.506], [6.492, 4.164, 20.862], [3.644, 9.276, 12.188]]}, "run_times": ["melt and quench of 2 cells with the learned potential PET-MAD, 64 runs (173 atoms): 2,499 to 8,274 s each on 4 vCPUs (AMD EPYC, Intel Xeon).", "r²SCAN relaxation, 127 runs (173 atoms): 129 to 1,338 s each on 16 vCPUs (AMD EPYC, Intel Xeon).", "HSE06 single point, 4 runs (173 atoms): 445 to 1,099 s each on 16 vCPUs (AMD EPYC, Intel Xeon)."]}